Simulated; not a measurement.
{"formula": "UCrB4", "space_group": "Pbam", "property": "electric field gradients and quadrupole couplings", "method": {"name": "r²SCAN", "program": "dft", "known_error": "In our tests on 74 crystals, none a known magnet or with a U, 83 quadrupole couplings lay typically 10% from the measured ones, but small ones can be far off, and in four salts with nearly degenerate d orbitals Fe's Mössbauer splittings were mostly 1.6 to 3 times too large."}, "notes": ["The gradients are for atoms at rest. Vzz is the tensor's principal value of largest size. A coupling is the size of eQVzz/h, for the isotope's tabulated quadrupole moment Q (Stone, IAEA, INDC(NDS)-0833, 2021). A site's number counts its element's sites in the structure's order.", "Spin–orbit coupling is left out, which can move the gradients at and beside U. In our tests it moved some heavy elements' by next to nothing, and Bi's in Bi₂Se₃ by over half.", "The gradients are those of the magnetic state, whose order, uneven filling of the orbitals or slight distortion can give a site a gradient or an asymmetry that the structure's symmetry forbids. Where it makes a site's atoms differ, the largest is given. An NQR line leaves out the hyperfine field of that order, which would split it.", "The remaining notes are on the crystal's structure and ground state.", "A partly filled 5f shell has several states in r²SCAN, and a calculation can end in one that is up to 0.1 eV per atom above the lowest, with another gap and another ranking of the magnetic orders. In our tests, r²SCAN's volumes for metals with moments on uranium ran from 4% too small to 7% too large.", "DFT can miss strong correlation in the 5f bands of uranium, so the real states at the Fermi level may be quite different.", "r²SCAN can give a metal moments that are too large, or that the real one lacks, and can choose the wrong order."], "caution": "Some of these results are doubtful; see the notes after them.", "structure": {"cell": {"a": 5.927, "b": 11.476, "c": 3.461}, "sites": [["U", "4g", 0.1262, 0.1506, 0], ["Cr", "4g", 0.1312, 0.4118, 0], ["B", "4h", 0.0277, 0.6915, 0.5], ["B", "4h", 0.1146, 0.5458, 0.5], ["B", "4h", 0.1355, 0.9665, 0.5], ["B", "4h", 0.2156, 0.8128, 0.5]], "relaxed_in": "r²SCAN", "starting_structure": "a calculated one from the Materials Project"}, "values": {"sites": {"U": {"Vzz_1e21_V_per_m2": null}, "Cr": {"Vzz_1e21_V_per_m2": 3.34, "asymmetry": 0.25, "isotope": "53Cr", "quadrupole_coupling_size_MHz": 12.1, "highest_NQR_line_MHz": 6.12}, "B1": {"Vzz_1e21_V_per_m2": -0.3, "asymmetry": 0.13, "Vzz_axis": "along b", "isotope": "11B", "quadrupole_coupling_size_MHz": 0.291, "highest_NQR_line_MHz": 0.146}, "B2": {"Vzz_1e21_V_per_m2": 0.5, "asymmetry": 0.44, "Vzz_axis": "along c", "isotope": "11B", "quadrupole_coupling_size_MHz": 0.486, "highest_NQR_line_MHz": 0.251}, "B3": {"Vzz_1e21_V_per_m2": -0.33, "asymmetry": 0.26, "Vzz_axis": "at 18° to its shortest bond (to B)", "isotope": "11B", "quadrupole_coupling_size_MHz": 0.325, "highest_NQR_line_MHz": 0.164}, "B4": {"Vzz_1e21_V_per_m2": 0.19, "asymmetry": 0.41, "Vzz_axis": "at 83° to its shortest bond (to B)", "isotope": "11B", "quadrupole_coupling_size_MHz": 0.183, "highest_NQR_line_MHz": 0.094}}}, "ground_state": {"method": "r²SCAN", "program": "dft", "energy_above_hull_meV_per_atom": 0, "magnetic_order": "antiferromagnetic"}, "notes_on_the_results": {"notes": ["In 10²¹ V/m², Vzz comes out as +8.83 (asymmetry 0.86) at U. That isn't given as a value, since the f shell may be partly filled, and this calculation can't be relied on for which of its orbitals are filled.", "By Löwdin's projections, B1's p orbital along the axis of Vzz holds 0.83 electrons, and the two across it 0.83 each on average; B2's p orbital along the axis of Vzz holds 0.87 electrons, and the two across it 0.84 each on average; B3's p orbital along the axis of Vzz holds 0.83 electrons, and the two across it 0.83 each on average. These counts move charge from anions to cations, so they compare only between sites with like neighbours, and to about 0.03 electron. In our tests an imbalance of under 0.2 electron followed the gradient poorly.", "At Cr, a coarser mesh of k-points may change the gradient by up to a quarter, or by 0.04 × 10²¹ V/m² where it is small.", "Where the asymmetry is near 1, Vzz's sign and axis say little.", "The remaining notes are on the crystal's structure and ground state.", "The ground state's moments on uranium are the spins alone, without the orbital moments that spin–orbit coupling brings. The real moments on uranium, and their order, may be quite different, and in many such metals they vanish.", "Spin–orbit coupling takes the ground state's density of states at the Fermi level from 0.42 to 0.52 per eV per atom."]}, "run_times": {"this_property": ["r²SCAN single point with electric field gradients, 2 runs (24 atoms, spin-polarised): 2.1 min (360 k-points) and 4.0 min (756 k-points) on 16 vCPUs (AMD EPYC).", "r²SCAN single point (24 atoms, 360 k-points, spin-polarised): 2.5 min on 16 vCPUs (AMD EPYC).", "Together these used 2.3 vCPU-hours."]}}